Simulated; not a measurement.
{"material": "amorphous Ti₈₀Bi₂₀ oxide", "nominal_atomic_percent": {"Bi": 6.9, "O": 65.52, "Ti": 27.59}, "how_its_cells_were_made": "The learned potential PET-MAD-S 1.6 cooled 6 melts of about 100 atoms (starting temperature 2700 to 3300 K) at 60 to 72 K/ps, with its pressure corrected to DFT's, to 45% of their starting temperature, and then to 300 K in a few ps. VASP, in r²SCAN+rVV10 without spin, then relaxed each glass's atoms and volume at 0 K. Springs kept the hot anions from pairing. So fast a quench leaves more disorder than a real glass has, and the composition may really crystallise or unmix.", "cell": "Number 3 of 6. One cell's values scatter about the glass's.", "atoms_in_the_cell": {"Bi": 6, "O": 65, "Ti": 28}, "structure": {"method": "A learned potential's quench, last relaxed in r²SCAN+rVV10 by our DFT code.", "cubic_cell_side_angstrom": 10.651, "positions_angstrom": {"Bi": [[5.7, 7.86, 6.76], [9.34, 7.54, 1.46], [1.04, 9.59, 10.42], [9.65, 1.78, 6.66], [2.58, 1.1, 6.6], [4.62, 0.77, 10.44]], "O": [[1.62, 8.68, 8.27], [0.8, 10.11, 2.05], [1.35, 4.81, 5.61], [8.18, 0.94, 8.35], [9.64, 4.3, 5.85], [3.25, 1.33, 1.66], [5.69, 6.75, 10.54], [4.19, 4.59, 10.01], [9.31, 0.87, 4.54], [9.44, 3.03, 10.28], [0.95, 2.15, 5.72], [6.95, 0.24, 5.9], [8.74, 9.74, 2.89], [8.75, 6.79, 9.91], [7.24, 8.39, 8.27], [5.29, 2.59, 8.56], [1.56, 9.09, 5.59], [2.28, 5.34, 7.83], [3.12, 9.73, 10.46], [1.59, 3.54, 0.67], [4.57, 4.62, 4.55], [6.24, 10.55, 3.29], [0.71, 0.98, 10.05], [3.16, 5.19, 1.65], [6.73, 1.2, 0.72], [9.58, 8.97, 8.54], [4.49, 9.5, 5.62], [10.49, 6.84, 7.28], [8.89, 5.01, 8.13], [2.6, 3.49, 3.5], [0.74, 6.65, 1.49], [5.5, 9.57, 0.58], [3.05, 9.32, 3.3], [8.24, 9.71, 0.2], [9.25, 1.5, 1.62], [3.34, 0.92, 4.51], [9.38, 9.16, 5.86], [5.93, 10.59, 8.71], [8.83, 6.65, 3.42], [7.16, 4.17, 10.51], [7.16, 8.36, 4.85], [7.28, 4.96, 4.42], [3.3, 3.24, 6.46], [0.34, 5.1, 9.77], [0.95, 1.54, 3.33], [4.8, 4.95, 7.03], [0.24, 3.22, 8.0], [0.33, 0.22, 7.28], [2.56, 2.58, 8.97], [2.66, 6.56, 4.19], [2.61, 6.95, 10.16], [4.94, 1.43, 6.42], [5.72, 2.38, 4.3], [5.82, 5.64, 2.34], [10.37, 3.96, 3.24], [3.91, 7.64, 1.69], [9.0, 5.34, 1.29], [7.0, 8.06, 2.09], [4.34, 7.99, 8.67], [4.99, 3.38, 1.69], [6.96, 3.22, 6.64], [7.62, 3.41, 2.44], [5.08, 7.23, 4.23], [3.35, 7.14, 6.45], [7.58, 6.48, 6.71]], "Ti": [[2.37, 0.34, 2.93], [5.12, 3.35, 5.93], [7.96, 2.51, 0.79], [5.94, 3.83, 3.24], [7.97, 4.74, 6.31], [3.06, 3.28, 1.79], [3.14, 5.36, 5.83], [0.32, 4.99, 7.29], [2.71, 7.25, 8.3], [7.99, 9.88, 9.08], [6.86, 7.08, 3.63], [4.39, 8.1, 10.65], [1.66, 5.63, 0.45], [6.39, 1.32, 7.67], [5.63, 5.06, 0.42], [9.09, 4.87, 10.01], [4.01, 6.37, 2.9], [3.83, 3.79, 8.45], [0.78, 2.72, 9.77], [8.76, 7.17, 8.12], [3.04, 8.4, 4.84], [8.83, 4.82, 3.06], [1.02, 3.32, 4.32], [7.02, 9.92, 1.69], [5.27, 0.38, 4.8], [0.22, 9.1, 6.94], [8.19, 9.95, 4.77], [10.06, 0.53, 2.83]]}}, "density": {"method": "The volume that VASP's r²SCAN+rVV10 gave after the learned potential's quench.", "known_error": "It was 4% from the measured density (root mean square) in 45 oxide glasses and dense films.", "g_per_cm3": 4.99}, "thermal_conductivity": {"method": "Calculated by the harmonic theory of Allen and Feldman, in r²SCAN+rVV10 without spin, by our plane-wave PAW DFT code. That relaxed the cell's atoms again at its volume, to 0.003 eV/Å, and found its force constants by perturbation theory, at 500 eV and Γ. They were interpolated to 4×4×4 wavevectors, with the long-ranged forces of the Born charges. A mode's diffusivity sums its couplings to the others by the heat flux, and we gave that sum's delta function a Gaussian's standard deviation of 1.2 meV, which is four spacings of the lower half of the modes. The modes have Bose–Einstein statistics, and the structure is frozen at every temperature. Anharmonicity, the long free paths of sound waves, any electrons' heat and a film's interfaces are left out.", "known_error": "It usually reads low, and it failed its check on films. For about 55 bulk oxide glasses at room temperature, it gave a median 0.8 of the measured value, and 0.65 to 1.1 for eight in ten. About a quarter of those were measured as diffusivities, which we multiplied by our own heat capacities. For 19 oxide and nitride films the median was 0.8 too, but that range was 0.5 to 1.6, and it predicted the changes between one laboratory's films no better than assuming none. In–Zn and In–Ga–Zn oxides read 0.45 to 0.75, and no oxide of Hf or Zr could be checked. Other temperatures are nearly unchecked, and the cold values can be much lower still, as Si₃N₄'s was at 100 K.", "at_300_k_w_per_m_k": 1.03, "along_x_y_and_z_at_300_k_w_per_m_k": [1.06, 0.964, 1.06], "by_temperature_w_per_m_k": {"100 K": 0.453, "150 K": 0.674, "200 K": 0.833, "250 K": 0.945, "300 K": 1.03, "400 K": 1.13, "500 K": 1.18, "600 K": 1.21}}, "dielectric_response": {"method": "Perturbation theory in r²SCAN+rVV10 by our DFT code, on a shifted 2×2×2 mesh, with the ions' part from the harmonic modes at Γ. One soft mode can dominate that part in a cell.", "known_error": "These weren't themselves checked against measurements. In 356 oxide cells both constants were a median 2% above those of a method in VASP, whose static constant erred by about 25% against measured oxides. That one was 1.6 to 1.8 times too high for five of nine films with much La or Zr, and only 0.4 to 0.6 of the four highest measured constants, those of Nb₂O₅, SrTa₂O₆, LaLuO₃ and a bismuth borate.", "electronic_dielectric_constant": 5.65, "static_dielectric_constant": 34.0, "mean_born_charges_e": {"Bi": 4.85, "O": -2.73, "Ti": 5.31}}, "run_times": ["r²SCAN+rVV10 relaxation, perturbation theory with a field and Allen–Feldman sums in our DFT code (99 atoms): 572 s on 16 vCPUs (AMD EPYC)."]}